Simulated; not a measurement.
{"formula": "BaLa2PtO5", "space_group": "P4/mbm", "property": "point defect", "of": {"defect": "interstitial O"}, "method": {"name": "r²SCAN supercell at one k-point, searched from several starting structures in PBEsol, corrected for its size, and set against HSE06's band edges", "program": "VASP 6.6.1, with our DFT code for the band edges and the permittivity, and pydefect 0.10.1 for the correction", "known_error": "This sort of defect wasn't checked systematically, but donors' levels deeper than 0.1 eV were 0.4 eV from measured ones on average, and anion vacancies' 0.6 eV; formation energies were 0.5 eV off for Schottky and Frenkel pairs, nearly all in halides, and a like calculation of neutral oxygen vacancies was 0.8 eV off."}, "notes": ["Charges from 0 to −2 were calculated, in a supercell of 72 atoms whose images lie 11.4 Å apart. There, at one mean-value k-point, away from Γ, VASP relaxed nine defect structures with PBEsol, and then, with r²SCAN, the best at each charge that the defect held. A relaxation stops, often at its first step in the second functional, once it is predicted to gain under 4 meV more in the first or 8 meV in the second, and that gain is counted. One that runs out of steps may have up to 50 meV left. The size correction (after Kumagai and Oba) uses a static permittivity of 27 to 31 by axis.", "Each charge's spin was chosen at a k-point that splits degenerate levels, and in PBEsol unless another came close there, so a higher one may be the true one. Only its likeliest places were calculated, so a lower one may have been missed. Only the nearest neighbours are listed, so longer bonds may be left out. In such a compound of Pt, HSE06's gap may be too wide as well as too narrow, and the levels' depths err with it. The edges' error also passes into the formation energies of charged states, and of those with a shallow or localised carrier.", "The remaining notes are on the crystal's structure and ground state.", "In our tests on compounds of Rh, Ir, Pd, Pt or Au with oxygen or a halogen, the gap in r²SCAN was typically 30 to 50% narrower than HSE06's, which may itself be too wide.", "With spin–orbit coupling a gap in r²SCAN is usually too narrow, so it needn't be nearer the real one than the gap without."], "caution": "Some of these results are doubtful; see the notes after them.", "structure": {"cell": {"a": 6.908, "c": 5.945}, "sites": [["Ba", "2a", 0, 0, 0], ["La", "4h", 0.1753, 0.6753, 0.5], ["Pt", "2d", 0, 0.5, 0], ["O", "2b", 0, 0, 0.5], ["O", "8k", 0.3586, 0.8586, 0.2464]], "relaxed_in": "r²SCAN", "starting_structure": "a measured one from the Crystallography Open Database"}, "values": {"host_band_gap_eV": 3.67, "stable_charges": [0, -1, -2], "further_charges_may_be_stable": true, "transition_levels": [{"charges": "0/-1", "above_valence_band_eV": 1.33, "below_conduction_band_eV": 2.34}, {"charges": "-1/-2", "above_valence_band_eV": 2.33, "below_conduction_band_eV": 1.34}], "formation_energy_with_fermi_level_at_valence_band_top_eV": {"0": 1.51, "-1": 2.84, "-2": 5.17}, "formation_energy_with_fermi_level_in_mid_gap_eV": 1.01, "growth_for_these_energies": {"favours_the_defect": "most", "chemical_potentials_from_elements_at_0_K_eV": {"O": -1.1}, "in_equilibrium_with": ["O₂ gas at 1000 K and 1 bar"]}, "opposite_growth": {"chemical_potentials_from_elements_at_0_K_eV": {"O": -2.1}, "in_equilibrium_with": ["elemental Pt", "solid BaLa₂O₄ from the Materials Project"], "adds_to_formation_energy_eV": 1.0}, "unpaired_electrons": {"0": 0, "-1": 1, "-2": 0}, "capture_of_a_carrier": {"charge_before": -2, "captures": "hole", "zero_phonon_line_eV": 2.32, "relaxation_energy_eV": 0.79, "mean_phonon_energy_meV": 40, "huang_rhys_factor": 19.5, "classical_barrier_to_nonradiative_capture_eV": 0.75, "emission_peak_if_radiative_eV": 1.54, "emission_width_at_300_K_eV": 0.52}}, "ground_state": {"method": "r²SCAN", "program": "our DFT code", "energy_above_hull_meV_per_atom": 0, "magnetic_order": "none"}, "notes_on_the_results": {"notes": ["Aligned by the mean electrostatic potential, HSE06's valence-band top lies 0.78 eV below r²SCAN's, and its conduction-band bottom 0.19 eV above r²SCAN's, whose gap is 2.70 eV with the supercell's settings. These values leave out spin–orbit coupling, which narrows the ground state's gap by 0.14 eV. Unless it is said below, a deep level stays put while those edges move, so its depth changes by that edge's shift.", "At a charge of −2, it has 1 Pt at 2.29 Å, 2 La at 2.56 Å, 2 O at 2.56 Å and 2 Ba at 2.58 Å. At a charge of −1, with one unpaired electron and 83% of the atoms' spin on one O and one Pt, it has 1 Pt at 2.09 Å, 2 Ba at 2.62 Å and 2 La at 2.69 Å. At a charge of 0, it has 1 Pt at 1.92 Å, 2 Ba at 2.66 Å and 1 La at 2.71 Å.", "From its element at 0 K, whatever else that would form, it costs 1.10 eV less.", "At a charge of −2 the defect can capture a hole from the valence-band top, which frees 2.32 eV. The atoms then move, by 3.2 amu^½ Å in mass-weighted distance, and give 0.79 eV to phonons, so the emission peaks at 1.54 eV. Of that relaxation, 0.29 eV is the correction for the cell's size, mostly for the ions' polarisation beyond it. The motion and its forces are only those within the cell. By the forces that set off that motion, the phonons' mean energy is 40 meV, and so the Huang–Rhys factor is 20. That makes the band 0.42 eV wide at half its height in the cold, and 0.52 eV at 300 K. The two states' parabolas cross 0.75 eV up, which is the classical barrier to capture without light. Any error in HSE06's gap passes into these energies. Stiff modes rule the phonons' mean energy, so the Huang–Rhys factor is a lower bound. The hole is taken from its band's edge, though by this method it first traps itself in this crystal, by 0.37 eV, which would lower the zero-phonon line by as much. In our tests in GaN, this method's emission peaks were 0.15 to 0.9 eV too low.", "Much of the conduction-band bottom lies on La, whose 4f levels r²SCAN misplaces, so the defect's levels are less sure than usual. No run was made at a positive charge, since the search stops where PBEsol shows no level of the defect's own for more holes, so such a state isn't ruled out.", "O₂ is taken as no richer than at 1000 K and 1 bar, and all else is at 0 K. With the Fermi level less than 1.09 eV below the conduction-band bottom its energy is below zero, so it would form until it had pushed the Fermi level back."]}, "run_times": {"this_property": ["Our DFT code, r²SCAN single point (18 atoms, 36 k-points): 10 s on 4 vCPUs (AMD EPYC).", "Our DFT code, HSE06 single point with band energies (18 atoms, 36 k-points, bands at 4 k-points): 2.1 min on 16 vCPUs (AMD EPYC).", "Our DFT code, r²SCAN single point with band energies (18 atoms, 5×5×5 k-mesh, bands at 4 k-points): 15 s on 4 vCPUs (AMD EPYC).", "Our DFT code, r²SCAN DFPT Γ-point phonons, permittivity and Born charges with their ground state (18 atoms, 36 k-points, further k-points of its own for the field's response): 43 s on 16 vCPUs (AMD EPYC).", "pydefect, finite-size charge corrections, 8 runs: 2 to 3 s each on 4 vCPUs (AMD EPYC), summing to 20 s.", "Its runs, timed or not, include those on the perfect crystal, and any on an element, but not those behind its hull of competing phases."]}}